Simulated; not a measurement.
{"molecule": "Mo(EtCp)(CO)2", "what": "How dicarbonyl(ethylcyclopentadienyl)molybdenum ionises, takes up an electron and breaks into ions, in the gas", "formula": "C9H9MoO2", "ligands": {"EtCp": "ethylcyclopentadienyl", "CO": "carbonyl"}, "about": "Each species is calculated as one molecule in vacuum, in its lowest form found. Molecules are chosen to fill series, and some have never been made.", "series": ["The ions of M(EtCp)(CO)2, in the gas", "The ions of Mo(CO)2X, in the gas", "The ions of Mo(EtCp)(CO)ₙ, in the gas", "Ions by the loss of EtCp from M(EtCp)(CO)2, in the gas", "Ions by the loss of X from Mo(CO)2X, in the gas", "Ions by the loss of EtCp from Mo(EtCp)(CO)ₙ, in the gas", "Ions by the loss of CO from M(EtCp)(CO)2, in the gas", "Ions by the loss of CO from Mo(CO)2X, in the gas"], "method": {"program": "PySCF 2.15.1, with density fitting. Our own code converges most of its orbitals, by direct minimisation, moves the atoms, and does some of its sums in a faster order.", "structures": "Relaxed in ωB97X-D3(BJ) and def2-TZVP (def2-SVP on C and H past 12 atoms), with core potentials beyond Kr, and with diffuse s and p functions for an anion. Differences of its forces gave the harmonic vibrations. Hirshfeld's charges and spins rest on spherical, spin-restricted Hartree–Fock atoms in their ground configurations, with fractional fillings.", "search": "A neutral's shapes, conformers and spins were searched with the learned potential OrbMol-v2, and then with DFT. Each ion was relaxed in its likely spins, first in def2-SVP, from the neutral's structure, from forms that the potential proposed and, with up to 8 atoms, from stretched and bent ones. It's the lowest form that any start reached, even if its bonds changed. Other isomers weren't searched for, and may lie lower. For Mo(EtCp)(CO)2⁺, a low form with other bonds that the search had passed over was then tried in ωB97M-V. Whatever its spin, such a further form is given only if, with the shared terms, it's over 0.05 eV below the first in ωB97M-V, and below it in another functional too.", "energies": "Differences of single points on those structures, with all electrons and scalar relativity (X2C), in x2c-TZVPPall with diffuse s, p and d functions (on H, x2c-TZVPall with a diffuse s). Each electronic state is the lowest found in ωB97X-D3(BJ), and the other methods start from it. Open shells are unrestricted, and so is a singlet where that was found to lower it. The main method is ωB97M-V, whose VV10 term is added after convergence, and B2GP-PLYP is a double hybrid. Each species has the spin that is lowest in ωB97M-V, unless all three other functionals put another lower. PBE0, and r²SCAN more so, tend to spread a hole or an extra electron too widely, which makes such ions too stable. An anion counts only if it holds its electron, in ωB97M-V and at its own structure, since the energy of one that doesn't depends on the basis.", "shared_terms": "Every method's value includes the same spin–orbit shift, from two-component X2C with Boettger's screening, in a split-valence basis, with 30% exact and 70% non-collinear Slater exchange, whose spin part is scaled where a transition metal's spin would otherwise change. In tests that scaling itself lowered a state by up to 0.14 eV (2% of an ionisation energy), and which states had it isn't recorded. The shift can also miss much of a degenerate level's lowering, which matters most in small radicals of heavy metals. Adiabatic values and thresholds are for 0 K, with the same unscaled zero-point energies. Vertical ones have none. An affinity is positive where the anion lies below the neutral.", "neutrals_whose_search_was_refined_in_PBE0-D3(BJ)_in_dft": ["Mo(EtCp)(CO)2", "Mo(CO)2", "EtCp", "CO"]}, "checks_against_measurements": ["On 24 measured vertical ionisation energies of transition metals' compounds (d⁰ and d¹⁰ halides and oxides, metallocenes and two carbonyls), ωB97M-V is off by a mean of 0.22 eV (2.3%), which passes the limit of 5% that was set beforehand, as do its trends. Its mean signed error is -0.7%, and its largest is 0.64 eV. Its differences between related molecules are 32% off, and 27 of the 30 that are clearly not zero have the right sign. The other methods' mean errors are PBE0-D3(BJ) 3.5% on 24, r²SCAN-D4 4.2% on 24, B2GP-PLYP-D3(BJ) 4.2% on 24, CCSD(T) 1.6% on 16.", "On 23 measured adiabatic ionisation energies of transition metals' compounds (small oxides, carbonyls, Cp compounds and three monofluorides), ωB97M-V is off by a mean of 0.22 eV (2.9%), which passes the limit of 5% that was set beforehand, as do its trends. It had no case like this one, so this counts as unchecked.", "On 36 measured adiabatic electron affinities of transition metals' compounds (mostly oxides and carbonyls, with only two halides), ωB97M-V is off by a mean of 0.20 eV (9.8%), which passes the limit of 12% that was set beforehand, as do its trends. Its mean signed error is -5.6%, and its largest is 0.82 eV. Its differences between related molecules are 32% off, and 71 of the 72 that are clearly not zero have the right sign. The other methods' mean errors are PBE0-D3(BJ) 9.5% on 36, r²SCAN-D4 10.7% on 36, B2GP-PLYP-D3(BJ) 18.5% on 36, CCSD(T) 4.9% on 30.", "On 14 measured vertical detachment energies (two thirds of them of metal halides' closed-shell anions), ωB97M-V is off by a mean of 0.13 eV (2.7%), but that is too few to judge. It gave no value for 1 more. Its mean signed error is -2.0%, and its largest is 0.22 eV. Its differences between related molecules are 17% off, and 5 of the 5 that are clearly not zero have the right sign. The other methods' mean errors are PBE0-D3(BJ) 11.1% on 14, r²SCAN-D4 15.0% on 14, B2GP-PLYP-D3(BJ) 5.4% on 14, CCSD(T) 1.2% on 14.", "On 16 measured thresholds of dissociative ionisation (of halomethanes, three hydrides and three carbonyls), ωB97M-V is off by a mean of 0.25 eV (2.1%), which passes the limit of 3% that was set beforehand, as do its trends. It had no case like this one, so this counts as unchecked.", "Vertical affinities and the other thresholds have no check of their own."], "check_of_the_search": "120 of these molecules, of up to 25 atoms, were drawn at random and calculated again from other starts, with twice the search. Of 63 main-group ones, 59 kept their ionisation energies and adiabatic affinity within 0.05 eV (about 0.5% of an ionisation energy), and in 1 a value changed by over 0.2 eV or only one search found the ion. Of 57 with a transition metal, 54 kept their ionisation energies and adiabatic affinity within 0.05 eV (about 0.5% of an ionisation energy), and in none a value changed by over 0.2 eV or only one search found the ion.", "check_in_a_second_code": "Psi4 1.11 repeated ωB97M-V's single points for 56 small molecules drawn at random, from its own first guess and with no search for the electronic state. Of 99 adiabatic ionisation energies and affinities, 88 agree within 0.02 eV (about 0.2% of an ionisation energy, or 1% of an affinity), and 9 differ by over 0.1 eV. In 8 of those Psi4's total energies are the higher, as they would be if it stopped in a higher state. The median difference is 0.3 meV. ", "doubts": ["Some of these results are doubtful; see the notes after them."], "ionisation": {"vertical_ionisation_energy": {"eV": {"ωB97M-V": 6.94, "PBE0-D3(BJ)": 7.02, "r²SCAN-D4": 7.05, "B2GP-PLYP-D3(BJ)": 7.09}, "agreement": "They agree on its sign, and span 0.15 eV (2% of ωB97M-V's).", "of_which_eV": {"spin–orbit": -0.01}}, "adiabatic_ionisation_energy": {"the_ion_is": "rearranged", "eV": {"ωB97M-V": 6.56, "PBE0-D3(BJ)": 6.72, "r²SCAN-D4": 6.82, "B2GP-PLYP-D3(BJ)": 6.67}, "agreement": "They agree on its sign, and span 0.26 eV (4% of ωB97M-V's).", "of_which_eV": {"zero-point": 0.02, "spin–orbit": 0.0}}, "the_ion's_relaxation_from_the_neutral's_structure_in_ωB97M-V_eV": -0.41, "the_orbital_that_is_emptied_in_ωB97M-V": {"percent_on": {"Mo 4d": 71, "C 2p": 18, "O 2p": 7}, "rms_radius_Å": 1.7, "note": "One of the two states is a broken-symmetry singlet, which can make this orbital too local.", "without_that_electron_it_is_a": "singlet"}, "notes": ["Mo(EtCp)(CO)2⁺ has 1 new Mo–H contact at a bonding distance (2.09 Å).", "A spectrum is unlikely to show the adiabatic value, since that form is so unlike the neutral, and a barrier may lie between them."]}, "attachment": {"vertical_electron_affinity": {"eV": {"ωB97M-V": 1.26, "PBE0-D3(BJ)": 1.33, "r²SCAN-D4": 1.37, "B2GP-PLYP-D3(BJ)": 1.61}, "agreement": "They agree on its sign, and span 0.35 eV (28% of ωB97M-V's).", "of_which_eV": {"spin–orbit": 0.0}}, "adiabatic_electron_affinity": {"eV": {"ωB97M-V": 1.45, "PBE0-D3(BJ)": 1.57, "r²SCAN-D4": 1.63, "B2GP-PLYP-D3(BJ)": 1.86}, "agreement": "They agree on its sign, and span 0.41 eV (28% of ωB97M-V's).", "of_which_eV": {"zero-point": -0.02, "spin–orbit": 0.0}}, "anion's_vertical_detachment_energy": {"eV": {"ωB97M-V": 1.83, "PBE0-D3(BJ)": 1.87, "r²SCAN-D4": 1.89, "B2GP-PLYP-D3(BJ)": 2.17}, "agreement": "They agree on its sign, and span 0.34 eV (19% of ωB97M-V's).", "of_which_eV": {"spin–orbit": 0.0}}, "the_ion's_relaxation_from_the_neutral's_structure_in_ωB97M-V_eV": -0.21, "the_extra_electron's_orbital_in_the_relaxed_anion_in_ωB97M-V": {"percent_on": {"Mo 4d": 65, "C 2p": 22, "O 2p": 9}, "rms_radius_Å": 1.9, "without_that_electron_it_is_a": "doublet"}}, "breaking": {"a_threshold_is": "The least energy that an electron has to bring, for two parts at rest in their lowest forms. An ion can appear later than that, since no barrier or rate of breaking is calculated, and attachment happens only at the molecule's resonances, which aren't calculated either. A negative threshold means that the step gives out energy. To break a bond into neutrals or an ion pair, an electron usually has to excite the molecule first, which can take several eV more than the energy given. Only the breaks that are listed were calculated, and another, such as one within a ligand or the loss of H2 or HX, may need less.", "breaks": [{"parts": [{"species": "Mo(CO)2", "name": "dicarbonylmolybdenum", "spins": {"Mo(CO)2": "triplet", "Mo(CO)2⁺": "sextet", "Mo(CO)2⁻": "doublet"}, "in_ωB97M-V_eV": {"adiabatic ionisation energy": 6.62, "adiabatic electron affinity": 1.09}}, {"species": "EtCp", "name": "ethylcyclopentadienyl radical", "spins": {"EtCp": "doublet", "EtCp⁺": "triplet", "EtCp⁻": "singlet"}, "in_ωB97M-V_eV": {"adiabatic ionisation energy": 7.92, "adiabatic electron affinity": 1.67}}], "thresholds": [{"bond dissociation energy at 0 K": "Mo(EtCp)(CO)2 → Mo(CO)2 + EtCp", "eV": {"ωB97M-V": 4.49, "PBE0-D3(BJ)": 4.31, "r²SCAN-D4": 4.19, "B2GP-PLYP-D3(BJ)": 4.66}, "agreement": "They agree on its sign, and span 0.47 eV (10% of ωB97M-V's).", "of_which_eV": {"zero-point": -0.15, "spin–orbit": 0.0}}, {"dissociative ionisation": "e⁻ + Mo(EtCp)(CO)2 → Mo(CO)2⁺ + EtCp + 2 e⁻", "eV": {"ωB97M-V": 11.11, "PBE0-D3(BJ)": 11.39, "r²SCAN-D4": 11.51, "B2GP-PLYP-D3(BJ)": 11.78}, "agreement": "They agree on its sign, and span 0.67 eV (6% of ωB97M-V's).", "of_which_eV": {"zero-point": -0.19, "spin–orbit": 0.01}, "dissociation_energy_of_Mo(EtCp)(CO)2⁺_into_these_in_ωB97M-V_eV": 4.55}, {"dissociative ionisation": "e⁻ + Mo(EtCp)(CO)2 → Mo(CO)2 + EtCp⁺ + 2 e⁻", "eV": {"ωB97M-V": 12.41, "PBE0-D3(BJ)": 12.13, "r²SCAN-D4": 11.95, "B2GP-PLYP-D3(BJ)": 12.46}, "agreement": "They agree on its sign, and span 0.51 eV (4% of ωB97M-V's).", "of_which_eV": {"zero-point": -0.13, "spin–orbit": 0.0}, "dissociation_energy_of_Mo(EtCp)(CO)2⁺_into_these_in_ωB97M-V_eV": 5.85}, {"dissociative attachment": "e⁻ + Mo(EtCp)(CO)2 → Mo(CO)2⁻ + EtCp", "eV": {"ωB97M-V": 3.4, "PBE0-D3(BJ)": 3.04, "r²SCAN-D4": 2.8, "B2GP-PLYP-D3(BJ)": 3.31}, "agreement": "They agree on its sign, and span 0.60 eV (18% of ωB97M-V's).", "of_which_eV": {"zero-point": -0.16, "spin–orbit": 0.0}, "dissociation_energy_of_Mo(EtCp)(CO)2⁻_into_these_in_ωB97M-V_eV": 4.85}, {"dissociative attachment": "e⁻ + Mo(EtCp)(CO)2 → Mo(CO)2 + EtCp⁻", "eV": {"ωB97M-V": 2.82, "PBE0-D3(BJ)": 2.7, "r²SCAN-D4": 2.62, "B2GP-PLYP-D3(BJ)": 2.93}, "agreement": "They agree on its sign, and span 0.31 eV (11% of ωB97M-V's).", "of_which_eV": {"zero-point": -0.18, "spin–orbit": 0.0}, "dissociation_energy_of_Mo(EtCp)(CO)2⁻_into_these_in_ωB97M-V_eV": 4.28}, {"ion pair": "e⁻ + Mo(EtCp)(CO)2 → Mo(CO)2⁺ + EtCp⁻ + e⁻", "eV": {"ωB97M-V": 9.45, "PBE0-D3(BJ)": 9.78, "r²SCAN-D4": 9.94, "B2GP-PLYP-D3(BJ)": 10.05}, "agreement": "They agree on its sign, and span 0.60 eV (6% of ωB97M-V's).", "of_which_eV": {"zero-point": -0.22, "spin–orbit": 0.01}}]}, {"parts": [{"species": "Mo(EtCp)(CO)", "name": "carbonyl(ethylcyclopentadienyl)molybdenum", "spins": {"Mo(EtCp)(CO)": "doublet", "Mo(EtCp)(CO)⁺": "triplet", "Mo(EtCp)(CO)⁻": "triplet"}, "in_ωB97M-V_eV": {"adiabatic ionisation energy": 6.17, "adiabatic electron affinity": 0.66}}, {"species": "CO", "name": "carbon monoxide", "spins": {"CO": "singlet", "CO⁺": "doublet"}, "in_ωB97M-V_eV": {"adiabatic ionisation energy": 14.21}, "notes": ["No form of CO⁻ was found that holds its electron and lies less than 1 eV above CO, in ωB97X-D3(BJ) and without zero-point energy."]}], "thresholds": [{"bond dissociation energy at 0 K": "Mo(EtCp)(CO)2 → Mo(EtCp)(CO) + CO", "eV": {"ωB97M-V": 1.95, "PBE0-D3(BJ)": 2.21, "r²SCAN-D4": 2.38, "B2GP-PLYP-D3(BJ)": 2.21}, "agreement": "They agree on its sign, and span 0.43 eV (22% of ωB97M-V's).", "of_which_eV": {"zero-point": -0.1, "spin–orbit": -0.01}}, {"dissociative ionisation": "e⁻ + Mo(EtCp)(CO)2 → Mo(EtCp)(CO)⁺ + CO + 2 e⁻", "eV": {"ωB97M-V": 8.11, "PBE0-D3(BJ)": 8.43, "r²SCAN-D4": 8.63, "B2GP-PLYP-D3(BJ)": 8.5}, "agreement": "They agree on its sign, and span 0.52 eV (6% of ωB97M-V's).", "of_which_eV": {"zero-point": -0.08, "spin–orbit": 0.0}, "dissociation_energy_of_Mo(EtCp)(CO)2⁺_into_these_in_ωB97M-V_eV": 1.55}, {"dissociative ionisation": "e⁻ + Mo(EtCp)(CO)2 → Mo(EtCp)(CO) + CO⁺ + 2 e⁻", "eV": {"ωB97M-V": 16.16, "PBE0-D3(BJ)": 16.19, "r²SCAN-D4": 16.21, "B2GP-PLYP-D3(BJ)": 16.23}, "agreement": "They agree on its sign, and span 0.07 eV (0% of ωB97M-V's).", "of_which_eV": {"zero-point": -0.1, "spin–orbit": -0.01}, "dissociation_energy_of_Mo(EtCp)(CO)2⁺_into_these_in_ωB97M-V_eV": 9.6}, {"dissociative attachment": "e⁻ + Mo(EtCp)(CO)2 → Mo(EtCp)(CO)⁻ + CO", "eV": {"ωB97M-V": 1.28, "PBE0-D3(BJ)": 1.45, "r²SCAN-D4": 1.48, "B2GP-PLYP-D3(BJ)": 1.55}, "agreement": "They agree on its sign, and span 0.27 eV (21% of ωB97M-V's).", "of_which_eV": {"zero-point": -0.17, "spin–orbit": -0.01}, "dissociation_energy_of_Mo(EtCp)(CO)2⁻_into_these_in_ωB97M-V_eV": 2.74}, {"ion pair": "e⁻ + Mo(EtCp)(CO)2 → Mo(EtCp)(CO)⁻ + CO⁺ + e⁻", "eV": {"ωB97M-V": 15.5, "PBE0-D3(BJ)": 15.43, "r²SCAN-D4": 15.31, "B2GP-PLYP-D3(BJ)": 15.57}, "agreement": "They agree on its sign, and span 0.26 eV (2% of ωB97M-V's).", "of_which_eV": {"zero-point": -0.16, "spin–orbit": -0.01}}]}], "notes": ["In ωB97M-V the lowest dissociative ionisation here is e⁻ + Mo(EtCp)(CO)2 → Mo(EtCp)(CO)⁺ + CO + 2 e⁻, at 8.11 eV. It's the lowest in the other methods too.", "In ωB97M-V the lowest dissociative attachment here is e⁻ + Mo(EtCp)(CO)2 → Mo(EtCp)(CO)⁻ + CO, at 1.28 eV. It's the lowest in the other methods too."]}, "structures": [{"species": "Mo(EtCp)(CO)2", "spin": "doublet", "⟨S²⟩_in_ωB97M-V": 0.76, "spins_relaxed": ["doublet", "quartet"], "electronic_energies_of_other_low_spins_over_this_one_eV": {"quartet": {"ωB97M-V": 0.18, "PBE0-D3(BJ)": 0.18, "r²SCAN-D4": 0.25, "B2GP-PLYP-D3(BJ)": 0.37}}, "in_ωB97X-D3(BJ)": {"parts": [{"part": "Mo", "count": 1, "Hirshfeld_charge_e": 0.38, "Hirshfeld_spin": 0.72}, {"part": "EtCp", "count": 1, "distances_Å": {"Mo–C": [2.239, 2.293, 2.305, 2.356, 2.361]}, "Hirshfeld_charge_e": -0.05, "Hirshfeld_spin": 0.09}, {"part": "CO", "count": 2, "distances_Å": {"Mo–C": 1.964}, "Hirshfeld_charge_e": -0.16, "Hirshfeld_spin": 0.09}], "angles_degrees": {"C–Mo–C": [81], "C–Mo–EtCp": [121, 122]}, "zero_point_energy_eV": 4.316, "atoms_Å": "Mo 0.000 0.000 0.000; C 1.750 -0.199 -1.382; C 1.665 -1.445 -0.673; C 2.740 -2.014 0.217; C 2.237 -2.978 1.289; C 0.442 -2.067 -1.051; C -0.222 -1.228 -1.998; C 0.586 -0.082 -2.215; H 2.599 0.482 -1.362; H 3.472 -2.531 -0.429; H 3.283 -1.179 0.687; H 1.747 -3.859 0.843; H 3.071 -3.342 1.907; H 1.511 -2.484 1.954; H 0.078 -3.030 -0.691; H -1.178 -1.438 -2.478; H 0.370 0.736 -2.901; C -0.090 1.962 -0.016; O -0.047 3.114 -0.077; C 0.949 0.349 1.678; O 1.613 0.548 2.604"}}, {"species": "Mo(EtCp)(CO)2⁺", "spin": "singlet", "spins_relaxed": ["singlet", "triplet", "quintet"], "electronic_energies_of_other_low_spins_over_this_one_eV": {"triplet": {"ωB97M-V": 0.02, "PBE0-D3(BJ)": 0.02, "r²SCAN-D4": -0.01, "B2GP-PLYP-D3(BJ)": 0.18}}, "starts_relaxed": {"by the learned potential": 78, "by DFT": 7}, "in_ωB97X-D3(BJ)": {"parts": [{"part": "Mo", "count": 1, "Hirshfeld_charge_e": 0.5}, {"part": "EtCp", "count": 1, "distances_Å": {"Mo–C": [2.209, 2.22, 2.278, 2.289, 2.351]}, "Hirshfeld_charge_e": 0.45}, {"part": "CO", "count": 1, "distances_Å": {"Mo–C": 1.982}, "Hirshfeld_charge_e": -0.03}, {"part": "CO", "count": 1, "distances_Å": {"Mo–C": 2.046}, "Hirshfeld_charge_e": 0.08}], "angles_degrees": {"C–Mo–C": [79], "C–Mo–EtCp": [113, 122]}, "zero_point_energy_eV": 4.34, "atoms_Å": "Mo 0.000 0.000 0.000; C -0.217 0.333 -2.173; C 0.666 -0.796 -2.027; C 2.169 -0.667 -2.057; C 2.584 -0.219 -0.641; C -0.060 -1.861 -1.436; C -1.381 -1.397 -1.175; C -1.490 -0.042 -1.646; H 0.030 1.279 -2.654; H 2.660 -1.615 -2.319; H 2.468 0.084 -2.801; H 2.595 -1.052 0.081; H 3.579 0.249 -0.616; H 1.970 0.655 -0.247; H 0.339 -2.843 -1.179; H -2.190 -1.990 -0.747; H -2.394 0.564 -1.666; C -0.123 1.946 0.352; O -0.255 3.077 0.435; C -1.551 0.044 1.333; O -2.427 0.091 2.050"}}, {"species": "Mo(EtCp)(CO)2⁻", "spin": "singlet", "spins_relaxed": ["singlet", "triplet"], "electronic_energies_of_other_low_spins_over_this_one_eV": {"triplet": {"ωB97M-V": 0.22, "PBE0-D3(BJ)": 0.18, "r²SCAN-D4": 0.16, "B2GP-PLYP-D3(BJ)": 0.45}}, "starts_relaxed": {"by the learned potential": 56, "by DFT": 6}, "in_ωB97X-D3(BJ)": {"parts": [{"part": "Mo", "count": 1, "Hirshfeld_charge_e": 0.26}, {"part": "EtCp", "count": 1, "distances_Å": {"Mo–C": [2.277, 2.285, 2.414, 2.417, 2.464]}, "Hirshfeld_charge_e": -0.45}, {"part": "CO", "count": 2, "distances_Å": {"Mo–C": 1.906}, "Hirshfeld_charge_e": -0.4}], "angles_degrees": {"C–Mo–C": [88], "C–Mo–EtCp": [122, 123]}, "zero_point_energy_eV": 4.337, "atoms_Å": "Mo 0.000 0.000 0.000; C -0.668 -1.301 -1.921; C 0.090 -0.129 -2.279; C -0.388 0.967 -3.199; C 0.400 2.270 -3.072; C 1.414 -0.305 -1.758; C 1.476 -1.576 -1.085; C 0.183 -2.161 -1.171; H -1.708 -1.492 -2.187; H -0.341 0.607 -4.246; H -1.450 1.164 -2.982; H 1.455 2.131 -3.364; H -0.026 3.055 -3.717; H 0.381 2.619 -2.028; H 2.255 0.371 -1.911; H 2.351 -2.008 -0.601; H -0.114 -3.113 -0.726; C -1.245 1.440 -0.081; O -1.968 2.356 -0.286; C 1.219 1.187 0.863; O 2.034 1.948 1.261"}}], "notes_on_the_results": {"doubts": ["ωB97M-V lies 0.33 eV outside the other functionals' range for e⁻ + Mo(EtCp)(CO)2 → Mo(CO)2⁺ + EtCp⁻ + e⁻ (and over 0.3 eV for 1 more threshold), so the main value is unsure. In smaller compounds of transition metals where it did so, CCSD(T) usually lay towards the others.", "The triplet of Mo(EtCp)(CO)2⁺ lies too close to its singlet to be sure of its spin.", "The singlet of Mo(CO)2 lies too close to its triplet to be sure of its spin.", "The methods disagree on the spin of EtCp⁺: the singlet is lower in ωB97M-V, by up to 0.08 eV. The relaxed EtCp⁺ is taken as the triplet in every method.", "In the reference determinant of B2GP-PLYP-D3(BJ), Mo(EtCp)(CO) is a mixture of spins (⟨S²⟩ is 0.92, against 0.75 for a pure doublet), which makes B2GP-PLYP-D3(BJ) less sure.", "The methods disagree on the spin of Mo(EtCp)(CO)⁻: the quintet is lower in ωB97M-V, by up to 0.08 eV. The relaxed Mo(EtCp)(CO)⁻ is taken as the triplet in every method.", "The methods disagree on the spin of Mo(EtCp)(CO)⁻: the singlet is lower in B2GP-PLYP-D3(BJ), by up to 0.06 eV. The relaxed Mo(EtCp)(CO)⁻ is taken as the triplet in every method.", "In the reference determinant of B2GP-PLYP-D3(BJ), Mo(EtCp)(CO)⁻ is a mixture of spins (⟨S²⟩ is 2.29, against 2.00 for a pure triplet), which makes B2GP-PLYP-D3(BJ) less sure.", "In B2GP-PLYP-D3(BJ), Mo(EtCp)(CO)⁻ slid away from the electronic state that it started in.", "In ωB97M-V, Mo(EtCp)(CO)2⁺ at the neutral's structure is a mixture of spins (⟨S²⟩ is 0.47, against 0.00 for a pure singlet), and no energy is corrected for that.", "In the reference determinant of B2GP-PLYP-D3(BJ), Mo(EtCp)(CO)2 at the anion's structure is a mixture of spins (⟨S²⟩ is 0.92, against 0.75 for a pure doublet), which makes B2GP-PLYP-D3(BJ) less sure."]}, "run_times": ["ωB97X-D3(BJ) relaxations of a neutral species, with its vibrations, and its single points in four functionals and with spin–orbit coupling, and its ions at that structure, its Hartree–Fock orbitals and its dipole in small fields, in PySCF, 2 runs (19 to 21 atoms): 3,355 to 4,771 s each on 16 vCPUs (AMD EPYC).", "search over the ions' shapes, conformers and spins, with the learned potential OrbMol-v2, 4 runs (5 to 21 atoms): 36 to 396 s each on 4 vCPUs (AMD EPYC).", "ωB97X-D3(BJ) relaxations of a cation, with its vibrations, and its single points in four functionals and with spin–orbit coupling, in PySCF, 2 runs (19 to 21 atoms): 1,983 to 2,455 s each on 16 vCPUs (AMD EPYC, Intel Xeon).", "ωB97X-D3(BJ) relaxations of an anion, with its vibrations, and its single points in four functionals and with spin–orbit coupling, in PySCF, 2 runs (19 to 21 atoms): 2,902 to 3,319 s each on 16 vCPUs (AMD EPYC, Intel Xeon).", "ωB97X-D3(BJ) relaxations of a cation, with a single point in ωB97M-V, in PySCF (21 atoms): 167 s on 8 vCPUs (AMD EPYC).", "ωB97X-D3(BJ) relaxations of a neutral species, with its vibrations, and its single points in four functionals and with spin–orbit coupling, and its ions at that structure, its Hartree–Fock orbitals and its dipole in small fields, in PySCF, 2 runs (2 to 5 atoms): 21 to 993 s each on 4 vCPUs (AMD EPYC).", "ωB97X-D3(BJ) relaxations of a cation, with its vibrations, and its single points in four functionals and with spin–orbit coupling, in PySCF, 2 runs (2 to 5 atoms): 26 to 867 s each on 4 vCPUs (AMD EPYC, Intel Xeon).", "ωB97X-D3(BJ) relaxations of an anion, with its vibrations, and its single points in four functionals and with spin–orbit coupling, in PySCF (5 atoms): 1,333 s on 4 vCPUs (AMD EPYC).", "ωB97X-D3(BJ) relaxations of a neutral species, with its vibrations, and its single points in four functionals and with spin–orbit coupling, and its ions at that structure, its Hartree–Fock orbitals and its dipole in small fields, in PySCF (16 atoms): 939 s on 8 vCPUs (AMD EPYC).", "ωB97X-D3(BJ) relaxations of a cation, with its vibrations, and its single points in four functionals and with spin–orbit coupling, in PySCF (16 atoms): 622 s on 8 vCPUs (AMD EPYC).", "ωB97X-D3(BJ) relaxations of an anion, with its vibrations, and its single points in four functionals and with spin–orbit coupling, in PySCF (16 atoms): 391 s on 8 vCPUs (Intel Xeon).", "search over shapes, conformers and spins, with the learned potential OrbMol-v2 (19 atoms): 294 s on 4 vCPUs (AMD EPYC).", "ωB97X-D3(BJ) relaxations of an anion, in PySCF (2 atoms): 14 s on 4 vCPUs (AMD EPYC).", "a repeat of two charges' ωB97M-V single points, for the orbital between them, in PySCF (21 atoms): 678 s on 16 vCPUs (AMD EPYC)."]}